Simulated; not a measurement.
{"formula": "AgFe(SeO3)2", "space_group": "Pna2_1", "property": "electronic permittivity and Born charges", "method": {"name": "HSE06 perturbation theory, with the ions held, on the structure from r²SCAN+U (U = 2.5 eV on Fe), in its magnetic order", "program": "dft", "known_error": "In our tests of HSE06 on 15 magnetic insulators, beside four in which it gave no value or didn't finish, the electronic permittivity was typically 6% from the measured one, and no crystal's mean error was much over 10%, except in two compounds of Eu, whose values were 20 and 51% too high."}, "notes": ["The indices and the reflectance, at normal incidence, hold well below the gap and above the vibrations, and the polarisability is by Clausius and Mossotti's relation. A single permittivity is a mean over directions, and the single index and the reflectance follow from the mean electronic permittivity. The principal indices are listed lowest first, and the birefringence is their spread.", "Tensors have x along a and y in the plane of a and b, and a Born tensor is that of the atom at its site's listed position, with a row for each direction of the field. An element's sites are numbered in the structure's order.", "The structure's stability wasn't tested in HSE06.", "The remaining notes are on the crystal's structure and ground state.", "In our tests on oxides, the gap in r²SCAN with a U missed measured ones by 0.5 eV on average, and was about as often too wide as too narrow.", "r²SCAN+U can choose the wrong magnetic order, or give one to a crystal that really has none."], "structure": {"cell": {"a": 13.939, "b": 5.279, "c": 7.684}, "sites": [["Ag", "4a", 0.1202, 0.1247, 0], ["Fe", "4a", 0.1263, 0.7949, 0.4857], ["Se", "4a", 0.0276, 0.3071, 0.6689], ["Se", "4a", 0.2218, 0.2763, 0.3058], ["O", "4a", 0.0109, 0.5821, 0.5554], ["O", "4a", 0.037, 0.0953, 0.5004], ["O", "4a", 0.0869, 0.7585, 0.2314], ["O", "4a", 0.164, 0.8396, 0.7403], ["O", "4a", 0.2145, 0.4895, 0.4752], ["O", "4a", 0.2396, 1.0012, 0.4145]], "relaxed_in": "r²SCAN+U (U = 2.5 eV on Fe)", "starting_structure": "a measured one from the Crystallography Open Database"}, "values": {"electronic_permittivity": 3.97, "refractive_index": 1.99, "principal_refractive_indices": [1.936, 1.995, 2.047], "birefringence": 0.111, "reflectance_below_the_gap": 0.11, "electronic_polarisability_Å3_per_formula_unit": 16.8, "electronic_permittivity_tensor": [[3.75, 0, 0], [0, 4.19, 0], [0, 0, 3.98]], "born_charges_e": [{"site": "Ag", "mean": 1.32, "tensor": [[1.51, -0.06, -0.29], [-0.09, 1.38, 0.05], [-0.4, 0.02, 1.08]]}, {"site": "Fe", "mean": 4.19, "tensor": [[3.9, -0.14, 1.06], [0.44, 4.56, -0.31], [-0.8, 0.46, 4.1]]}, {"site": "Se1", "mean": 3.03, "tensor": [[2.53, 0.19, -1.0], [-0.01, 3.71, 0.2], [-1.02, -0.27, 2.86]]}, {"site": "Se2", "mean": 3.08, "tensor": [[2.6, 0.35, -1.0], [0, 3.74, 0.28], [-0.95, -0.2, 2.92]]}, {"site": "O1", "mean": -1.99, "tensor": [[-1.51, -0.42, 0.21], [-0.15, -2.89, 1.34], [0.12, 0.9, -1.58]]}, {"site": "O2", "mean": -1.95, "tensor": [[-1.53, 0.66, 0.49], [0.36, -2.65, -1.13], [0.26, -0.88, -1.68]]}, {"site": "O3", "mean": -1.87, "tensor": [[-2.23, -0.33, -0.79], [-0.38, -1.2, -0.03], [-1.28, -0.23, -2.17]]}, {"site": "O4", "mean": -1.88, "tensor": [[-2.29, 0.3, -0.82], [0.32, -1.15, -0.12], [-1.19, -0.04, -2.22]]}, {"site": "O5", "mean": -2.05, "tensor": [[-1.55, 0.58, 0.32], [0.33, -2.7, -1.28], [0.11, -0.98, -1.9]]}, {"site": "O6", "mean": -1.88, "tensor": [[-1.41, -0.62, 0.31], [-0.32, -2.81, 1.19], [0.21, 0.84, -1.43]]}]}, "ground_state": {"method": "r²SCAN+U", "program": "dft", "energy_above_hull_meV_per_atom": 0, "magnetic_order": "antiferromagnetic"}, "run_times": {"this_property": ["HSE06 single point (40 atoms, 8 k-points, spin-polarised): 2.7 min on 16 vCPUs (Intel Xeon).", "HSE06 DFPT permittivity and Born charges with their ground state (40 atoms, 8 k-points, further k-points of its own for the field's response, spin-polarised): 27 min on 32 vCPUs (Intel Xeon).", "Together these used 15 vCPU-hours."]}}